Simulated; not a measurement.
{"formula": "BaTi8O16", "space_group": "I-4", "property": "a calculation that gave no result", "of": {"calculation": "a slab", "settings": {"faces": 3, "most_electrons": 3000, "hybrid_electrons": 1200, "states": true, "thickness": 12, "hybrid": true}, "face": "(1 0 1)", "cut": "2 of 2"}, "method": {"name": "a slab, for the crystal as relaxed in r²SCAN+U (U = 1.4 eV on Ti)", "program": "dft"}, "notes": ["The remaining notes are on the crystal's structure and ground state.", "r²SCAN+U can choose the wrong magnetic order, or give one to a crystal that really has none.", "A U can give moments to a compound with one d electron that really has none, as it does the metal SrVO₃, and VO₂, whose ions really pair.", "With a U, an order of the d orbitals can distort a crystal far more than it really does."], "caution": "Some of these results are doubtful; see the notes after them.", "structure": {"cell": {"a": 14.339, "c": 5.965}, "sites": [["Ba", "2a", 0, 0, 0], ["Ba", "2c", 0, 0.5, 0.25], ["Ti", "8g", 0.0876, 0.2332, 0.5001], ["Ti", "8g", 0.0906, 0.7361, 0.7551], ["Ti", "8g", 0.0943, 0.2457, 0.0023], ["Ti", "8g", 0.095, 0.7448, 0.2469], ["O", "8g", 0.0207, 0.6773, 0.9963], ["O", "8g", 0.0229, 0.1778, 0.2453], ["O", "8g", 0.0231, 0.6806, 0.5049], ["O", "8g", 0.0249, 0.1781, 0.7543], ["O", "8g", 0.143, 0.313, 0.2532], ["O", "8g", 0.1453, 0.8182, 0.9866], ["O", "8g", 0.1483, 0.3084, 0.7457], ["O", "8g", 0.1492, 0.812, 0.5129]], "relaxed_in": "r²SCAN+U (U = 1.4 eV on Ti)", "starting_structure": "a calculated one from the Alexandria database"}, "ground_state": {"method": "r²SCAN+U", "program": "dft", "energy_above_hull_meV_per_atom": 4, "magnetic_order": "antiferromagnetic", "kind_of_order_is_decided_in_this_method": false}, "notes_on_the_results": {"notes": ["Those differ slightly, which adds to the error of any difference between the runs, and can by itself fail a check.", "The slab of (1 0 1) gave no values. A run needed more time or memory than it was given.", "The remaining notes are on the crystal's structure and ground state.", "The crystal's relaxation began in space group I4_1/a with 50 atoms in the primitive cell, and didn't keep that symmetry.", "Against the structure on which the magnetic orders were first compared, the lowest one's relaxation shifts atoms by up to 0.07 Å."]}, "run_times": {"this_calculation": ["The learned potential PET-OMat, first guess at the structure, which DFT may not use (100 atoms): 13 s on 4 vCPUs (AMD EPYC).", "The learned potential PET-OMat, screening and relaxations of candidate slabs, 5 runs: from 14 s (at most 96 atoms) to 18 min (at most 200 atoms, 8 faces) on 16 vCPUs, summing to 34 min.", "r²SCAN+U single point, 3 runs (spin-polarised): from 18 min (100 atoms, 210 k-points) to 6.1 h (300 atoms, 30 k-points, cell with vacuum) on 32 vCPUs (Intel Xeon), summing to 8.8 h.", "r²SCAN+U single point, 5 runs (spin-polarised): from 3.4 min (100 atoms, 36 k-points) to 17 min (200 atoms, 6 k-points, cell with vacuum) on 16 vCPUs, summing to 41 min.", "r²SCAN+U relaxation in a fixed cell, 2 runs (200 atoms, spin-polarised, cell with vacuum): 45 min (6 k-points, 9 steps) and 47 min (4 k-points, 12 steps) on 32 vCPUs (Intel Xeon).", "r²SCAN+U relaxation in a fixed cell, 2 runs (100 atoms, spin-polarised): 8.4 min (36 k-points, 7 steps) and 32 min (30 k-points, 8 steps) on 16 vCPUs.", "r²SCAN+U single point, out of memory, 4 runs (spin-polarised, cell with vacuum): from 28 s (200 atoms, 36 k-points) to 95 s (300 atoms, 9 k-points) on 32 vCPUs, summing to 3.7 min.", "r²SCAN+U single point (200 atoms, 9 k-points, spin-polarised, cell with vacuum): 76 min on 32 vCPUs (Intel Xeon).", "r²SCAN+U single point, with its SCF unconverged, 2 runs (200 atoms, 9 k-points, spin-polarised, cell with vacuum): 2.8 to 4.9 h each on 32 vCPUs (Intel Xeon).", "r²SCAN+U single point with band energies, 2 runs (100 atoms, bands at 1 k-point, spin-polarised): 83 s (6 k-points) and 3.5 min (18 k-points) on 16 vCPUs (Intel Xeon).", "HSE06 single point with band energies (100 atoms, 6 k-points, bands at 3 k-points, spin-polarised): 8.9 min on 32 vCPUs (AMD EPYC).", "Together these used 657 vCPU-hours."]}}